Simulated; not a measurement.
{"formula": "GaSe", "space_group": "P6_3/mmc", "property": "point defect", "of": {"defect": "interstitial H"}, "method": {"name": "r²SCAN+rVV10 supercell at one k-point, searched from several starting structures in PBEsol, corrected for its size, and set against HSE06's band edges", "program": "VASP 6.6.1, with our DFT code for the band edges and the permittivity, and pydefect 0.10.1 for the correction", "known_error": "Hydrogen's levels were 0.07 eV from measured ones on average in eight semiconductors; formation energies were 0.5 eV off for Schottky and Frenkel pairs, nearly all in halides, and a like calculation of neutral oxygen vacancies was 0.8 eV off."}, "notes": ["Charges from +1 to −1 were calculated, in a supercell of 56 atoms whose images lie 9.9 Å apart. There, at one mean-value k-point, away from Γ, VASP relaxed 13 defect structures with PBEsol, and then, with r²SCAN+rVV10, the best at each charge that the defect held. A relaxation stops, often at its first step in the second functional, once it is predicted to gain under 4 meV more in the first or 8 meV in the second, and that gain is counted. One that runs out of steps may have up to 50 meV left. The size correction (after Kumagai and Oba) uses a static permittivity of 6.0 to 10.3 by axis.", "H₂ is taken as no richer than at 1000 K and 1 bar, and all else is at 0 K.", "Only the nearest neighbours are listed, so longer bonds may be left out.", "The remaining notes are on the crystal's structure and ground state.", "The gap in r²SCAN+rVV10 is typically 20 to 30% too narrow, by our tests."], "values": {"host_band_gap_eV": 1.88, "stable_charges": [1, -1], "transition_levels": [{"charges": "+1/-1", "above_valence_band_eV": 0.78, "below_conduction_band_eV": 1.1}], "formation_energy_with_fermi_level_at_valence_band_top_eV": {"+1": 1.15, "0": 2.27, "-1": 2.7}, "formation_energy_with_fermi_level_in_mid_gap_eV": 1.76, "growth_for_these_energies": {"favours_the_defect": "most", "chemical_potentials_from_elements_at_0_K_eV": {"H": -0.71}, "in_equilibrium_with": ["H₂ gas at 1000 K and 1 bar"]}, "capture_of_a_carrier": {"charge_before": 0, "captures": "hole", "zero_phonon_line_eV": 1.12, "relaxation_energy_eV": 1.53, "mean_phonon_energy_meV": null, "huang_rhys_factor": null, "classical_barrier_to_nonradiative_capture_eV": null, "emission_peak_if_radiative_eV": null, "emission_width_at_300_K_eV": null}}, "structure": {"cell": {"a": 3.754, "c": 16.115}, "sites": [["Ga", "4f", "1/3", "2/3", 0.1745], ["Se", "4f", "1/3", "2/3", 0.6027]], "relaxed_in": "r²SCAN+rVV10", "starting_structure": "a measured one from the Crystallography Open Database"}, "ground_state": {"method": "r²SCAN+rVV10", "program": "our DFT code", "energy_above_hull_meV_per_atom": 0, "magnetic_order": "none"}, "notes_on_the_results": {"notes": ["Aligned by the mean electrostatic potential, HSE06's valence-band top lies 0.19 eV below r²SCAN+rVV10's, and its conduction-band bottom 0.26 eV above r²SCAN+rVV10's, whose gap is 1.44 eV with the supercell's settings. Unless it is said below, a deep level stays put while those edges move, so its depth changes by that edge's shift.", "The level (+1/−1) takes more than one electron at once (negative U), and there the charge 0 lies 0.34 eV higher.", "At a charge of +1, it has 2 Ga at 1.68 Å. At a charge of −1, it has 1 Ga at 1.78 Å.", "At a charge of 0 the defect can capture a hole from the valence-band top, which frees 1.12 eV. The atoms then rearrange, by 8.2 amu^½ Å in mass-weighted distance, and give 1.53 eV to phonons, which is more than that, so it gives off no light. An atom moves by 1.5 Å or more, so that distance is too long if a like site lies nearer. By the forces that set off that motion, the phonons' mean energy is 15 meV, and so the Huang–Rhys factor is 105. The two states' parabolas cross 0.03 eV up, which is the classical barrier to capture without light. Any error in HSE06's gap passes into these energies. This capture is at the level (+1/0), 1.12 eV above the valence-band top and 0.76 eV below the conduction-band bottom. That isn't among the levels above, since the state at a charge of 0 misses being stable by 0.34 eV where it comes nearest. In that state, with one unpaired electron and 69% of the atoms' spin on one H, two Se and two Ga, it has 1 Ga at 1.84 Å. One pair of parabolas doesn't describe so long a move, so the phonons' energy, the Huang–Rhys factor and the barrier can't be trusted. In our tests in GaN, this method's emission peaks were 0.15 to 0.9 eV too low."]}, "run_times": {"this_property": ["Our DFT code, r²SCAN single point, 2 runs (8 atoms): 7 s (72 k-points) and 7 s (300 k-points) on 4 vCPUs (AMD EPYC).", "Our DFT code, r²SCAN single point with band energies, 3 runs (8 atoms): from 6 s (72 k-points, bands at 8 k-points) to 11 s (72 k-points, bands at 56 k-points) on 4 vCPUs (AMD EPYC), summing to 23 s.", "Our DFT code, HSE06 single point with band energies (8 atoms, 98 k-points, bands at 3 k-points): 51 s on 16 vCPUs (AMD EPYC).", "Our DFT code, r²SCAN DFPT Γ-point phonons, permittivity and Born charges with their ground state (8 atoms, 128 k-points, 432-point k-mesh for the density and further k-points of its own for the field's response): 32 s on 16 vCPUs (AMD EPYC).", "pydefect, finite-size charge corrections, 15 runs: 2 to 3 s each on 4 vCPUs (AMD EPYC), summing to 37 s.", "Its runs, timed or not, include those on the perfect crystal, and any on an element, but not those behind its hull of competing phases."]}}